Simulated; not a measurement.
{"formula": "SrCa7Mn6Ti2O20", "space_group": "P1", "property": "orbital make-up of the electronic states", "method": {"name": "r²SCAN+U (U = 1.7 eV on Mn and 1.4 eV on Ti), with Löwdin's projections of the states", "program": "our DFT code", "known_error": "In our tests on eleven compounds of Cr to Ni, VASP's U, which acts on other orbitals than our DFT code's, gave the d states 1 to 9 points more of the valence edge, in one made the lowest empty state another band's, and moved the d states' centre up by up to 0.4 eV and the anion's p down by up to 0.6 in the five where those were compared, while another choice of orbitals often changes a share by 10 to 60% of itself."}, "notes": ["Our DFT code projects the states on free atoms' orbitals, made orthogonal by Löwdin's method, and our own script averages over energy, so counts and shares are approximate.", "A shell's centre is the mean energy of the middle 80% of its filled states, over all its element's atoms, and its marks are the means around their 10% and 90% points. Its count includes its share of the bonds, so a formally empty shell has one too.", "What a shell has below the lowest energy that is counted, as in the 2s bands of N, O and F, is left out, so its count can be short.", "Energies are from the Fermi level, and states are counted down to −12 eV. A shell may have gaps between its marks, so its centre is a mean and needn't be a level. Weight in a distant band can pull a mark far out, and the centre too.", "The U lowers the filled states of the shell that it acts on and raises the empty ones, so these figures depend on its size.", "Densities of states are of both spins, and are converged to about 5%, except beside narrow peaks and in dips. Those at the Fermi level are averaged over about 0.1 eV, so beside a steep edge they take in its tail.", "The rest of the states lies in shells that aren't named, such as most elements' outer s, or in no orbital, as between the atoms. Most metals' empty p shells aren't projected on, so their neighbours' counts and shares take in part of that weight.", "The empty d shells of Sr and Ca are projected on for the shares, and not for the counts.", "The d shells of Sr and Ca are wide enough to take in part of the neighbours' states, so their weight at the Fermi level can be too high.", "The remaining notes are on the crystal's structure and ground state.", "r²SCAN+U can choose the wrong magnetic order, or give one to a crystal that really has none."], "caution": "The crystal's structure or ground state is in some doubt; see the notes after the results.", "structure": {"cell": {"a": 7.671, "b": 7.75, "c": 7.851, "alpha": 90.64, "beta": 90.05, "gamma": 90.51}, "sites": [["Sr", "1a", 0.0034, 0.0026, -0.007], ["Ca", "1a", 0.4851, 0.4911, 0.0113], ["Ca", "1a", 0.5117, 0.5008, 0.5826], ["Ca", "1a", 0.5114, 0.0191, 0.5803], ["Ca", "1a", 0.5239, -0.0012, 0.0286], ["Ca", "1a", 0.9453, -0.0235, 0.5276], ["Ca", "1a", 0.9531, 0.4857, 0.5819], ["Ca", "1a", 0.9433, 0.4885, 0.0206], ["Mn", "1a", 0.2396, 0.7428, 0.7595], ["Mn", "1a", 0.2439, 0.2457, 0.7565], ["Mn", "1a", 0.7186, 0.7429, 0.2863], ["Mn", "1a", 0.7389, 0.2448, 0.7995], ["Mn", "1a", 0.7406, 0.7478, 0.7832], ["Mn", "1a", 0.7336, 0.2467, 0.2948], ["Ti", "1a", 0.2207, 0.2591, 0.2956], ["Ti", "1a", 0.2261, 0.6963, 0.2711], ["O", "1a", 0.002, 0.2218, 0.3599], ["O", "1a", 0.0107, 0.7799, 0.221], ["O", "1a", 0.2023, 0.991, 0.7149], ["O", "1a", 0.2133, 0.4711, 0.1803], ["O", "1a", 0.2383, 0.6762, 0.4968], ["O", "1a", 0.2763, 0.1071, 0.1341], ["O", "1a", 0.2813, 0.4964, 0.7918], ["O", "1a", 0.346, 0.2603, 0.489], ["O", "1a", 0.4333, 0.7526, 0.1761], ["O", "1a", 0.4904, 0.214, 0.8217], ["O", "1a", 0.4907, 0.7858, 0.7913], ["O", "1a", 0.683, 0.003, 0.3245], ["O", "1a", 0.7155, 0.2854, 0.5402], ["O", "1a", 0.7105, 0.5068, 0.8264], ["O", "1a", 0.7091, 0.4884, 0.2317], ["O", "1a", 0.7596, 0.7068, 0.5327], ["O", "1a", 0.7684, 0.9898, 0.7628], ["O", "1a", 0.7601, 0.2053, 0.0555], ["O", "1a", 0.9912, 0.7123, 0.8239], ["O", "1a", 0.9918, 0.2822, 0.7956]], "relaxed_in": "r²SCAN+U (U = 1.7 eV on Mn and 1.4 eV on Ti)", "starting_structure": "a calculated one from the Materials Project"}, "values": {"filled_shells": {"Mn 3d": {"electrons_per_atom": 5.0, "centre_eV": -4.32, "lower_mark_eV": -6.3, "upper_mark_eV": -1.8}, "Ti 3d": {"electrons_per_atom": 2.1, "centre_eV": -5.29, "lower_mark_eV": -6.3, "upper_mark_eV": -3.5}, "O 2p": {"electrons_per_atom": 5.2, "centre_eV": -4.22, "lower_mark_eV": -6.1, "upper_mark_eV": -2.3}}, "states_at_the_fermi_level_per_eV_per_atom": 0.043, "mean_states_per_eV_per_atom_in_ranges_from_the_fermi_level": {"−1.5 to 0 eV": 0.066, "−0.3 to 0 eV": 0.028, "0 to 0.3 eV": 0.06, "0 to 1.5 eV": 0.053}, "shares_at_the_fermi_level_percent": {"Mn 3d": 52, "O 2p": 35, "Ca 3d": 1, "the rest": 11}, "states_at_the_fermi_level_per_eV_per_atom_of_its_element": {"Sr 4d": 0.004, "Ca 3d": 0.003, "Mn 3d": 0.13, "Ti 3d": 0.003, "O 2p": 0.027}}, "ground_state": {"method": "r²SCAN+U", "program": "our DFT code", "energy_above_hull_meV_per_atom": 99, "magnetic_order": "ferrimagnetic", "kind_of_order_is_decided_in_this_method": false}, "notes_on_the_results": {"notes": ["Within 1.5 eV of the Fermi level the density of states, per eV and atom and averaged over about 0.1 eV, is highest (0.18) at −0.80 eV. It stays above half of that from −0.97 to −0.68 eV. Within 1.5 eV of the Fermi level it is lowest (0.020) at −1.25 eV.", "The remaining notes are on the crystal's structure and ground state.", "The electrons with a U may settle in several states, and this is the lowest that a search found in this cell.", "The crystal comes out as a metal with its U, which suits insulators: a U favours moments, and an order of charges or orbitals that would open a gap can be missed."]}, "run_times": {"this_property": ["Our DFT code, r²SCAN+U single point with density of states, 2 runs (36 atoms, 5×5×5 k-mesh, 9×9×9 k-mesh for the density of states, spin-polarised): 22 to 38 min each on 16 vCPUs.", "Of these, the runs added for the analysis of the shells (methods run: r²SCAN+U) used 10 vCPU-hours.", "Of these, the runs added for the analysis of the Fermi level (methods run: r²SCAN+U) used 5.9 vCPU-hours.", "A calculation may also rest on runs that weren't added for it."]}}